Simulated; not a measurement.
{"formula": "La3Mg3Ir2Pt", "space_group": "P-62m", "property": "Mössbauer parameters", "of": {"nucleus": "193Ir"}, "method": {"name": "r²SCAN", "program": "dft", "known_error": "These runs use's own PAW data, which differ from the ground state's."}, "notes": ["Spin–orbit coupling is left out, which can move the gradients at and beside Ir and Pt. In our tests it moved some heavy elements' by next to nothing, and Bi's in Bi₂Se₃ by over half."], "values": {"sites": {"Ir": {"isomer_shift_mm_per_s": 2.37, "quadrupole_splitting_mm_per_s": 2.53, "Vzz_1e21_V_per_m2": 16.4, "asymmetry": 0, "Vzz_axis": "along c"}}}, "structure": {"cell": {"a": 7.559, "c": 4.133}, "sites": [["La", "3f", 0.4215, 0, 0], ["Mg", "3g", 0.7632, 0, 0.5], ["Ir", "2d", "1/3", "2/3", 0.5], ["Pt", "1a", 0, 0, 0]], "relaxed_in": "r²SCAN", "starting_structure": "a calculated one from the Open Quantum Materials Database"}, "ground_state": {"method": "r²SCAN", "program": "dft", "energy_above_hull_meV_per_atom": 0, "magnetic_order": "none"}, "notes_on_the_results": {"notes": ["The parameters are for atoms at rest. Velocities are for the γ ray of 73 keV. The splitting has the sign of eQVzz, for the ground level's tabulated quadrupole moment Q of +751 mb (Stone, IAEA, INDC(NDS)-0833, 2021).", "By Löwdin's projections in the DFT code, Ir's d orbitals hold 8.29 electrons, and dxy + dx²−y² − (dxz + dyz)/2 − dz² is +0.01, with z along the axis of Vzz. These counts move charge from anions to cations, so they compare only between sites with like neighbours, and to about 0.03 electron. A positive imbalance makes Vzz more positive, but uneven p orbitals, which aren't counted, often outweigh it.", "The isomer shift is against Ir metal, from the density at the nucleus by a straight line that is fitted to the measured shifts of 7 sites. So few sites make the known error itself unsure, and five of them are complex ions, which we calculated in salts of our own choice."]}, "run_times": {"this_property": ["r²SCAN single point with electric field gradients (9 atoms, 2,420 k-points): 93 s on 4 vCPUs (Intel Xeon).", "r²SCAN single point with electric field gradients on a coarser k-mesh as a check (9 atoms, 1,215 k-points): 47 s on 4 vCPUs (Intel Xeon).", "r²SCAN single point (9 atoms, 588 k-points): 36 s on 4 vCPUs (AMD EPYC).", "Together these used 12 vCPU-minutes."]}}